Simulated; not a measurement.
{"title": "Diffusion of Cd through PtAl₂, by Al vacancies", "series": ["Cd in intermetallic compounds, on a host atom's site", "Guests in PtAl₂, on the Al site"], "method": "Plane-wave PAW DFT in our DFT code, in a neutral periodic cell of the ideal crystal, of fixed size, at 0 K, with no zero-point energy or spin–orbit coupling. The learned potential PET-OMat-S 1.0 proposed starting structures, and gives none of the values. r²SCAN relaxed them with quicker settings: a 2×2×2 k-mesh, a smearing of 0.2 eV, coarser grids, larger cores for a host's late metals, and plane waves that fade out around 390 eV. r²SCAN's energies are single points at those structures, on a 6×6×6 mesh (interpolated from a coarser one) with that cutoff at 570 eV and a search for lower electronic and magnetic states, and are extrapolated from a smearing of 0.1 eV to none. PBEsol, RPBE and optB86b-vdW gave single points on the coarse mesh, with spin only where r²SCAN has moments and with those structures stretched to each one's own lattice, and take r²SCAN's correction for the mesh.", "search": "The potential found 5 forms and tried 21 paths between them. r²SCAN then made 6 relaxations, screened the saddles that could matter by single points, and made 2 climbing-image elastic bands, from bent starts. No saddle's vibrations were calculated. The search allows one vacancy, within 5.4 Å of the guest, and at most one host atom on a wrong site, so it leaves out clusters of vacancies. This is diffusion through the perfect lattice, while in a real film grain boundaries are often much faster.", "definitions": "The migration barrier is the highest saddle of the lowest path found on which the guest can travel without end, over the defect's lowest form. The pair has to travel as a whole, so the vacancy must also get round the guest, or leave it and come back. A binding energy is positive where the two attract. The activation energies are the highest saddle over the lone guest on its site, with and without the cost of making the vacancy, and hold at low temperature while few guests are paired. But where a vacancy costs less than the binding energy, most guests on these sites are paired in equilibrium, so the one with equilibrium vacancies counts from the pair, and equals the migration barrier. Clusters aren't allowed for. A guest that prefers another sort of site has to pay that difference too. A removed host atom goes to a reservoir at either of two limits. Each is where the host meets that pure element (face-centred cubic Pt; face-centred cubic Al) or, if that comes first, where the other element's vacancies cost nothing. Each method has its own limits, which are named as in r²SCAN. These are outer bounds, which ignore antisites, the host's other compounds and any that the guest would form. A relaxation volume is by how much the defect would swell a free crystal, and directions are on the conventional cell's three axes.", "known_errors": "Against measurements, the main method's activation energies with equilibrium vacancies, taken at a pure element's chemical potential or midway between the two and not at these records' narrower limits, were 51% off on average (2.25 eV, and at worst 101% too high, for Mo in MoSi₂) for 10 cases in TiC, ZrC, NbC, NiAl, MoSi₂, TiSi₂, CoSi₂ and TiN, and 9 were too high. That misses our mark for the values. The other functionals erred alike. The cell's size and the search's limits explain a part. The rest, which wasn't tested, is probably that real samples are off stoichiometry, and diffuse by clusters of defects or along boundaries. So diffusion in a real film may be many decades faster. The barrier wasn't checked apart from the other terms. In tests, a final mesh 1.6 times as dense moved 9 barriers by 0.01 eV on average (0.4% of their size, and 0.03 eV at most), and 21 vacancies' formation energies by 0.03 eV on average (1.4% of their size, and 0.13 eV at most). Cells of twice the size moved 14 barriers by 0.09 eV on average (3.0% of their size, and 0.39 eV at most), and 12 vacancies' formation energies by 0.07 eV on average (2.3% of their size, and 0.29 eV at most). VASP in our DFT code's place moved 7 barriers by 0.01 eV on average (0.3% of their size, and 0.02 eV at most), and 4 vacancies' formation energies by 0.01 eV on average (0.3% of their size, and 0.02 eV at most). The search can miss a lower path or form. Of 53 routes that a test searched again, twice as hard and with other potentials, 4 ended with a saddle or a resting form over 0.1 eV lower, and 2 with one that much higher, by up to 23% of the barrier. Binding energies are less sure in proportion. The denser mesh moved 7 of them by 0.03 eV on average (9% of their size, and 0.06 eV at most), and the larger cells moved 10 by 0.04 eV (10%, and 0.14 eV at most).", "host": {"name": "PtAl₂", "structure": "fluorite", "space_group": "Fm-3m (225)", "r²SCAN lattice constants, Å": [5.906, 5.906, 5.906], "r²SCAN bulk modulus, GPa": 141, "supercell": "96 sites, at least 11.81 Å from their images", "formation energy, eV per atom": {"r²SCAN": -0.97, "PBEsol": -0.87, "RPBE": -0.88, "optB86b-vdW": -0.88}, "r²SCAN mean Bader charges, e": {"Pt": -4.03, "Al": 2.02}, "r²SCAN chemical potentials, in eV from the pure elements'": {"Pt-rich": {"Pt": 0.0, "Al": -1.45}, "Al-rich": {"Pt": -2.9, "Al": 0.0}}}, "values": {"migration barrier, eV": {"r²SCAN": 1.0, "PBEsol": 0.92, "RPBE": 0.87, "optB86b-vdW": 0.9}, "vacancy's formation energy, eV": {"against pure Al": {"r²SCAN": 2.47, "PBEsol": 2.51, "RPBE": 2.12, "optB86b-vdW": 2.34}, "Pt-rich": {"r²SCAN": 1.02, "PBEsol": 1.21, "RPBE": 0.8, "optB86b-vdW": 1.01}, "Al-rich": {"r²SCAN": 2.47, "PBEsol": 2.51, "RPBE": 2.12, "optB86b-vdW": 2.34}}, "activation energy with equilibrium vacancies, eV": {"Pt-rich": {"r²SCAN": 1.85, "PBEsol": 2.0, "RPBE": 1.51, "optB86b-vdW": 1.77}, "Al-rich": {"r²SCAN": 3.3, "PBEsol": 3.3, "RPBE": 2.83, "optB86b-vdW": 3.1}}, "binding energy of the lowest pair, eV": {"r²SCAN": 0.17, "PBEsol": 0.12, "RPBE": 0.17, "optB86b-vdW": 0.14}, "activation energy at a fixed concentration of vacancies, eV": {"r²SCAN": 0.83, "PBEsol": 0.79, "RPBE": 0.71, "optB86b-vdW": 0.76}, "r²SCAN binding energy of a pair 5.11 Å apart, partly with the quicker settings, eV": 0.01, "the path's highest hop that moves the guest": {"in which": "the guest moves 2.59 Å", "its top over the lowest pair, eV": {"r²SCAN": 0.56, "PBEsol": 0.54, "RPBE": 0.45, "optB86b-vdW": 0.48}}, "directions": "That barrier is for travel in all three dimensions.", "agreement": "r²SCAN, PBEsol, RPBE and optB86b-vdW put the migration barrier from 0.87 to 1.00 eV, a spread of 13% of r²SCAN's value."}, "rates": {"about": "Each is log₁₀ of a rate in s⁻¹, as ν exp(−E/kT) with that functional's energy. ν is 4.5 THz, the frequency in a sine-shaped well of the limiting hop's r²SCAN height, length and mass. That leaves out the entropy and the number of equivalent hops, which can add two or more decades, and an error of 0.1 eV is 0.75 decades at 400 °C.", "one pair's passages over the highest saddle": {"100 °C": {"r²SCAN": -0.9, "PBEsol": 0.3, "RPBE": 0.8, "optB86b-vdW": 0.6}, "400 °C": {"r²SCAN": 5.2, "PBEsol": 5.8, "RPBE": 6.1, "optB86b-vdW": 6.0}, "800 °C": {"r²SCAN": 8.0, "PBEsol": 8.4, "RPBE": 8.5, "optB86b-vdW": 8.5}}}, "the lowest form, in r²SCAN": {"form": "The guest is on a site of Al, 0.18 Å from its centre. Empty site: Al (2.8 Å from the guest).", "guest's nearest atoms' distances, Å": {"Pt": [2.66, 2.67, 2.74, 2.74], "Al": [2.97, 2.97, 2.97, 2.97, 3.14]}, "guest's Bader charge, e": 0.35, "guest's Bader volume, Å³": 19.4, "guest's moment, μB": 0.0, "relaxation volume, Å³": 1.9, "atoms around the guest (x y z from it, Å)": "Pt 1.63 -1.34 -1.63; Pt -1.63 -1.34 1.63; Pt 1.52 1.70 1.52; Pt -1.52 1.70 -1.52; Al -2.97 0.17 0.00; Al 0.00 0.17 2.97; Al -0.01 0.17 -2.97; Al 2.97 0.17 0.01; Al 0.00 3.14 0.00"}, "the highest saddle, in r²SCAN": {"on a hop in which": "an atom of Al moves 2.94 Å", "that atom's nearest atoms' distances, Å": {"Pt": [2.41, 2.41, 3.04, 3.05], "Al": [2.91, 2.92, 2.94, 2.98]}, "guest's nearest atoms' distances, Å": {"Pt": [2.67, 2.67, 2.74, 2.75], "Al": [2.97, 2.98, 2.98, 3.01, 3.14]}, "guest's Bader charge, e": 0.37, "guest's Bader volume, Å³": 19.3, "guest's moment, μB": 0.0, "relaxation volume, Å³": 2.8, "atoms around the guest (x y z from it, Å)": "Pt -1.20 -1.62 1.75; Pt -1.31 1.64 -1.65; Pt 1.71 -1.50 -1.53; Pt 1.72 1.54 1.50; Al 0.18 -2.96 0.01; Al 0.19 2.98 -0.01; Al 0.19 0.01 -2.98; Al 0.24 0.04 3.00; Al 3.14 0.02 -0.02"}, "path": {"about": "Energies here are r²SCAN's with the quicker settings, over form A, which is the lowest with the final ones. These hops can be repeated without end, and each round advances the guest by 2.09 Å along [0 1 1] on average.", "forms": {"A": {"energy, eV": 0.0, "form": "The guest is on a site of Al, 0.18 Å from its centre. Empty site: Al (2.8 Å from the guest)."}, "B": {"energy, eV": 0.16, "form": "The guest is on a site of Al, 0.04 Å from its centre. Empty site: Al (4.1 Å from the guest)."}}, "hops": [{"from": "A", "to": "B", "in which": "an atom of Al moves 2.94 Å", "top, eV": 1.0}, {"from": "B", "to": "A", "in which": "an atom of Al moves 2.94 Å", "top, eV": 1.0}, {"from": "A", "to": "A", "in which": "the guest moves 2.59 Å", "top, eV": 0.58}]}, "run_times": ["r²SCAN relaxation of the perfect supercell, in our DFT code (96 atoms): 54 s on 16 vCPUs (Intel Xeon).", "r²SCAN single points at the full cutoff, on the fine mesh with a search for lower electronic states, and on the coarse mesh, in our DFT code, 6 runs (95 to 96 atoms): 28 to 35 s each on one H100.", "single points in PBEsol, RPBE, optB86b-vdW, in our DFT code, 4 runs (95 to 96 atoms): 9 to 17 s each on one H100.", "relaxations of a reference crystal or molecule in each functional, in our DFT code, 8 runs (1 to 3 atoms): 6 to 29 s each on 8 vCPUs (AMD EPYC, AMD EPYC 9755).", "a search for forms and paths with the learned potential PET-OMat-S 1.0, which only proposes structures (95 atoms): 179 s on 8 vCPUs (Intel Xeon).", "a stretch of the search for the lowest path, which is many r²SCAN relaxations and elastic bands, in our DFT code (95 atoms): 33 s on one H100.", "a search for single sites' forms with the learned potential PET-OMat-S 1.0, which only proposes structures, 2 runs (95 to 96 atoms): 54 to 190 s each on 4 vCPUs (AMD EPYC, Intel Xeon).", "r²SCAN relaxations of one site, in our DFT code, 2 runs (95 to 96 atoms): 23 to 35 s each on 8 vCPUs (AMD EPYC, AMD EPYC 9755)."]}